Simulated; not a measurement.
{"formula": "PdPb2", "space_group": "I4/mcm", "property": "surface energy and work function", "of": {"face": "(2 1 1)", "termination": "Pd, with Pb at 0.24 Å beneath it as cut"}, "method": {"name": "r²SCAN on a slab", "program": "dft", "known_error": "In our r²SCAN tests, work functions were 0.2 eV too low on average and up to 0.7 (37 faces of 16 crystals), and five elements' mean surface energies within 21% of measurement; compounds' are untested."}, "notes": ["The surface stress is rough: in our test on one face of a metal, it went from 0.8 to 1.9 N/m with the mesh and the thickness.", "The cut breaks 25.2 Pb–Pb (3.21 to 3.72 Å), 15.5 Pd–Pb (2.98 Å) and 1.9 Pd–Pd (2.95 Å) bonds per nm², for the two new faces together.", "The slab is bare and stoichiometric. A learned potential (PET-OMat) chose its cut and starting positions, from which r²SCAN relaxed it. A reconstruction may have been missed, and no other thickness was tried.", "The values leave out spin–orbit coupling."], "structure": {"cell": {"a": 6.928, "c": 5.908}, "sites": [["Pd", "4a", 0, 0, 0.25], ["Pb", "8h", 0.1637, 0.6637, 0]], "relaxed_in": "r²SCAN", "starting_structure": "a measured one from the Crystallography Open Database", "slab": {"atoms": 30, "thickness_A": 13.7, "surface_cell": {"a": 5.72, "b": 9.11, "gamma": 97.2}}}, "values": {"surface_energy_J_per_m2": 0.48, "work_function_eV": 4.01, "tensile_surface_stress_averaged_over_directions_N_per_m": 1.2, "outer_atoms_move_out_from_slab_middle_A": {"Pd": -0.55}}, "ground_state": {"method": "r²SCAN", "program": "dft", "energy_above_hull_meV_per_atom": 0, "magnetic_order": "none"}, "run_times": {"this_property": ["The learned potential PET-OMat, first guess at the structure, which DFT may not use (6 atoms): 12 s on 4 vCPUs (AMD EPYC).", "The learned potential PET-OMat, screening and relaxations of candidate slabs, 3 runs (at most 112 atoms): from 32 s (1 face) to 2.8 min (13 faces) on 16 vCPUs, summing to 4.2 min.", "r²SCAN relaxation in a fixed cell, 4 runs (cell with vacuum): from 31 s (18 atoms, 49 k-points, 5 steps) to 86 s (36 atoms, 28 k-points, 5 steps) on 16 vCPUs (AMD EPYC), summing to 3.5 min.", "r²SCAN single point, 5 runs: from 31 s (18 atoms, 100 k-points, cell with vacuum) to 1.9 min (36 atoms, 60 k-points, cell with vacuum) on 16 vCPUs (AMD EPYC), summing to 5.3 min.", "r²SCAN single point, 3 runs (6 atoms): from 53 s (1,400 k-points) to 91 s (1,440 k-points) on 4 vCPUs (AMD EPYC), summing to 3.3 min.", "Together these used 3.7 vCPU-hours.", "These runs were for 4 cuts of its faces together."]}}